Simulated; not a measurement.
{"formula": "ZnS", "space_group": "P3m1", "property": "point defect", "of": {"defect": "In on Zn's site", "site": ["Zn", "1b", "1/3", "2/3", 0.3755]}, "method": {"name": "r²SCAN supercell at one k-point, searched from several starting structures in PBEsol, corrected for its size, and set against HSE06's band edges", "program": "VASP 6.6.1, with our DFT code for the band edges and the permittivity, and pydefect 0.10.1 for the correction"}, "notes": ["The remaining notes are on the crystal's structure and ground state.", "The gap in r²SCAN is typically 20 to 30% too narrow, by our tests."], "caution": "Some of these results are doubtful; see the notes after them.", "values": {"host_band_gap_eV": 3.38, "stable_charges": [1, 0], "further_charges_may_be_stable": true, "transition_levels": [{"charges": "+1/0", "above_valence_band_eV": null, "below_conduction_band_eV": null}], "formation_energy_with_fermi_level_at_valence_band_top_eV": {"+1": -1.54, "0": null, "-1": 4.61}, "formation_energy_with_fermi_level_in_mid_gap_eV": 0.16, "growth_for_these_energies": {"favours_the_defect": "most", "chemical_potentials_from_elements_at_0_K_eV": {"In": 0.0, "Zn": -0.56}, "in_equilibrium_with": ["solid InS from the Materials Project"]}, "unpaired_electrons": {"+1": 0, "0": 1}}, "structure": {"cell": {"a": 3.81, "c": 24.91}, "sites": [["Zn", "1a", 0, 0, 0], ["Zn", "1a", 0, 0, 0.2504], ["Zn", "1a", 0, 0, 0.6253], ["Zn", "1b", "1/3", "2/3", 0.1251], ["Zn", "1b", "1/3", "2/3", 0.3755], ["Zn", "1b", "1/3", "2/3", 0.7502], ["Zn", "1c", "2/3", "1/3", 0.5004], ["Zn", "1c", "2/3", "1/3", 0.8751], ["S", "1a", 0, 0, 0.0937], ["S", "1a", 0, 0, 0.3442], ["S", "1a", 0, 0, 0.719], ["S", "1b", "1/3", "2/3", 0.2189], ["S", "1b", "1/3", "2/3", 0.4691], ["S", "1b", "1/3", "2/3", 0.8439], ["S", "1c", "2/3", "1/3", 0.594], ["S", "1c", "2/3", "1/3", 0.9688]], "relaxed_in": "r²SCAN", "starting_structure": "a calculated one from the Materials Project"}, "ground_state": {"method": "r²SCAN", "program": "our DFT code", "energy_above_hull_meV_per_atom": 0, "magnetic_order": "none"}, "notes_on_the_results": {"notes": ["Charges from +1 to −1 were calculated, in a supercell of 112 atoms whose images lie 10.1 Å apart. There, at one mean-value k-point, away from Γ, VASP relaxed 14 defect structures with PBEsol, and then, with r²SCAN, the best at each charge that the defect held. A relaxation stops, often at its first step in the second functional, once it is predicted to gain under 4 meV more in the first or 8 meV in the second, and that gain is counted. One that runs out of steps may have up to 50 meV left. The size correction (after Kumagai and Oba) uses a static permittivity of 8.5 to 8.6 by axis. Of three sites it is on the one that is lowest at a charge of +1, by 0.01 and 0.02 eV in PBEsol. Its other charges were started only there, and on another site its levels may differ. Of the eight sites that Zn has, only three were calculated.", "Aligned by the mean electrostatic potential, HSE06's valence-band top lies 0.46 eV below r²SCAN's, and its conduction-band bottom 0.20 eV above r²SCAN's, whose gap is 2.72 eV with the supercell's settings. Unless it is said below, a deep level stays put while those edges move, so its depth changes by that edge's shift.", "It isn't known whether the defect can turn negative.", "At a charge of +1, it has 4 S at 2.46 Å, where Zn had 4 S at 2.33 Å. At a charge of 0 the defect has the localised electron. 40% of its orbital is on one In, with 49% in all on four S nearby. The In's 4 bonds to S, of 2.46 Å, lengthen by 0.17 Å.", "At a charge of −1 it or the atoms near it can rearrange, but the best such structure that was found misses being stable by 0.01 eV where it comes nearest: it has 4 S at 2.72 to 2.93 Å and 1 Zn at 3.18 Å, where Zn had 4 S at 2.33 Å, and lies 0.6 Å off the site, and one S atom has moved 1.0 Å away from the defect's site.", "The following capture's numbers are only for information, and aren't settled, since the energy of one of its two charges isn't. At a charge of 0 the defect can capture a hole from the valence-band top, which frees 2.75 eV. The atoms then move, by 2.5 amu^½ Å in mass-weighted distance, and give 0.76 eV to phonons, so the emission peaks at 1.99 eV. Of that relaxation, 0.06 eV is the correction for the cell's size, mostly for the ions' polarisation beyond it. The motion and its forces are only those within the cell. By the forces that set off that motion, the phonons' mean energy is 34 meV, and so the Huang–Rhys factor is 22. That makes the band 0.38 eV wide at half its height in the cold, and 0.50 eV at 300 K. The two states' parabolas cross 1.3 eV up, which is the classical barrier to capture without light. Any error in HSE06's gap passes into these energies.", "At a charge of 0 the electron is loosely trapped. In our tests such ones came out up to 1.1 eV deeper than in HSE06, so that charge's energy and levels aren't settled.", "These numbers aren't settled, and are only for information. With the Fermi level at the valence-band top, the formation energy came out at 1.21 eV at a charge of 0. A localised carrier's energy is from an orbital of the distorted cell without it, and moves with its band edge from r²SCAN to HSE06. Counted from the valence-band top, the runs put the level (+1/0) at 2.75 eV.", "With the Fermi level less than 1.54 eV above the valence-band top its energy is below zero, so it would form until it had pushed the Fermi level back.", "Only the nearest neighbours are listed, so longer bonds may be left out. HSE06 often makes so wide a gap too narrow, by a few tenths of an eV or, in the widest, by over 2 eV, so levels may lie further from one edge or both than is given, and one just inside the true gap may be missed. The edges' error also passes into the formation energies of charged states, and of those with a shallow or localised carrier.", "Another form of this crystal is 1 meV per atom lower, so this one may be unstable to a distortion that this supercell can't hold."], "on_the_method": {"known_error": "Twenty donors' levels were 0.15 eV from measured ones on average, but the seven deeper than 0.1 eV were 0.4 off and the worst 1.4; formation energies were 0.5 eV off for Schottky and Frenkel pairs, nearly all in halides, and a like calculation of neutral oxygen vacancies was 0.8 eV off."}}, "run_times": {"this_property": ["Our DFT code, r²SCAN single point (16 atoms, 36 k-points): 10 s on 4 vCPUs (AMD EPYC).", "Our DFT code, HSE06 single point (16 atoms, 36 k-points): 42 s on 16 vCPUs (AMD EPYC).", "Our DFT code, r²SCAN single point with band energies (16 atoms, 144 k-points, bands at 4 k-points): 22 s on 4 vCPUs (AMD EPYC).", "Our DFT code, r²SCAN DFPT Γ-point phonons, permittivity and Born charges with their ground state (16 atoms, 98 k-points, further k-points of its own for the field's response): 89 s on 16 vCPUs (AMD EPYC).", "pydefect, finite-size charge corrections, 19 runs: 2 to 11 s each on 4 vCPUs (AMD EPYC), summing to 70 s.", "Its runs, timed or not, include those on the perfect crystal, and any on an element, but not those behind its hull of competing phases."]}}